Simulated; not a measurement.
{"material": "Pm-3m LaZn(110) on P-6m2 WN(0001)", "family": "joints between two conductors", "design": {"substrate": "WN", "film": "LaZn", "fit": 1}, "method": "One abrupt interface between two stoichiometric slabs in vacuum, at 0 K, with the film strained to the substrate. Indices are on the axes of each space group's standard setting. Each crystal was relaxed beforehand in r²SCAN+rVV10 in VASP. The learned potential PET-MAD ranked its faces and endings, and with D3 chose the arrangement, and but for magnetic metals and some other magnets set the film's thinning and inner displacements and each slab's far face, which DFT holds as they are. r²SCAN+rVV10 in our DFT code (PAW, 480 eV, dipole correction) relaxed up to 6 Å on each side of the interface, and the same atoms of each slab alone, for up to three pairs of endings. The values are those of the pair with the highest work of separation less the cost of its two cuts, which is the potential's less what the bare slabs gain in DFT.", "check_against_measurements": {"summary": "The works were compared with published values for 30 pairs. The 6 pairs of solid elements, whose values rest on estimated surface energies, were 0.27 J/m² off (root mean square), but the 24 of a metal on a carbide, nitride or boride, mostly measured as liquid drops and then raised by 28% (the median by which the solid metals' calculated surface energies exceed their liquids' measured surface tensions), were 1.3 J/m² too high on average, and their differences hardly beat predicting none (1.15 against 1.26 J/m²). The work functions of 41 faces, nearly all of elements, were 0.31 eV off, and 0.11 eV too low on average. Works between other compounds, and the distance, are unchecked. About a fifth of the library was added after this comparison: most of its magnets, ordered alloys and semimetals, every crystal of over 24 atoms, and those with Pr, Nd or a noble gas.", "properties": {"work of separation": {"bar": "missed, with an error in a change of 1.18 J/m², against a bar of 0.45 and 1.44 for predicting no change", "least_change_taken_as_resolved": "1.45 J/m²"}, "contact potential": {"bar": "missed, with an error in a change of 0.41 eV, against a bar of 0.30 and 0.82 for predicting no change", "least_change_taken_as_resolved": "0.45 eV"}}}, "warnings": ["Nothing tests how far the two crystals would react in time, or whether this interface could be grown. Other faces, endings or oxygen contents can give very different values."], "caution": "Some of these results are doubtful; see the notes after them.", "substrate": {"formula": "WN", "space_group": "P-6m2", "lattice_lengths_A": [2.845, 2.845, 2.888], "face": "(0001)", "cells_in_the_ending": 1, "outer_planes_before_relaxing": "N, W at 1.4 Å, N at 2.9 Å", "on_the_relaxed_bare_face": "each element's outermost atom lies at a depth of 0.0 Å for N and 1.1 Å for W", "bare_work_function_eV": 7.13}, "film": {"formula": "LaZn", "space_group": "Pm-3m", "lattice_lengths_A": [3.736, 3.736, 3.736], "face": "(110)", "cells_in_the_ending": 1, "outer_planes_before_relaxing": "LaZn, LaZn at 2.6 Å", "on_the_relaxed_bare_face": "each element's outermost atom lies at a depth of 0.0 Å for La and 0.3 Å for Zn", "note": "The lattice lengths are the unstrained crystal's, and the bare levels the strained film's.", "bare_work_function_eV": 3.24}, "fit": "4 cells of LaZn(110) on 11 of WN(0001), with [001] along [5-4-10], in 77.1 Å² and 128 atoms; the film is strained by +2.0% and −4.3% in the plane and +0.9% along its normal", "values": {"work_of_separation_J_per_m2": 4.09, "shortest_distance_across_A": 2.05, "contact_potential_eV": -3.89}, "standard_errors": {}, "definitions": {"work_of_separation_J_per_m2": "The energy to part the interface into two relaxed slabs, with the film still strained.", "shortest_distance_across_A": "The shortest distance between an atom of the substrate and one of the film.", "contact_potential_eV": "The film's work function less the substrate's, on the bare faces that join."}, "search": ["the learned potential PET-MAD, with D3's dispersion, relaxed 32 placings of 2 pairs of endings, and has a work of separation of 3.98 J/m² for this one", "WN ends, before relaxing and in one cell of its face, in N, W at 1.4 Å, N at 2.9 Å", "LaZn ends, before relaxing and in one cell of its face, in LaZn, LaZn at 2.6 Å"], "other_endings": ["in the same DFT with WN ending in W, N at 1.4 Å, W at 2.9 Å, which ranks 0.41 J/m² behind: contact potential −2.05 eV and work of separation 3.66 J/m², with a bare work function of 5.29 eV for WN and Zn–W nearest across (its joined cell's furthest atom, of Zn, moved 0.90 Å)"], "bonding": "shortest distance across 2.05 Å (Zn–N, the film's atom first); contacts within 1.17 times their covalent radii and 0.7 Å of both atoms' shortest: Zn–N 2.6 per nm² at 2.05–2.07 Å, La–N 15.6 per nm² at 2.27–2.95 Å", "structure": {"cell_A": [[-1.422, 7.391, 0.0], [-9.957, -2.464, 0.0], [0.0, 0.0, 35.84]], "symbols": "W N W N W N W N W N W N W N W N W N W N W N W N W N W N W N W N W N W N W N W N W N W N W N W N W N W N W N W N W N W N W N W N W N W N W N W N W N W N W N W N W N W N W N W N La Zn La Zn La Zn La Zn La Zn La Zn La Zn La Zn La Zn La Zn La Zn La Zn La Zn La Zn La Zn La Zn La Zn La Zn La Zn La Zn", "substrate_atoms": 88, "positions_from_the_learned_potential_A": [[-8.53, 0.01, 6.56], [-8.53, 1.65, 7.99], [-8.53, 0.0, 9.37], [-8.53, 1.64, 10.82], [-8.53, 0.01, 12.23], [-8.53, 1.66, 13.69], [-8.53, 0.0, 15.06], [-8.56, 1.57, 16.39], [-9.95, 2.47, 6.56], [-9.95, 4.11, 7.99], [-9.95, 2.47, 9.37], [-9.95, 4.11, 10.82], [-9.96, 2.47, 12.25], [-9.95, 4.11, 13.69], [-9.96, 2.46, 15.12], [-10.0, 4.16, 16.37], [-5.68, 0.01, 6.56], [-5.68, 1.65, 7.99], [-5.68, 0.0, 9.37], [-5.69, 1.64, 10.82], [-5.69, 0.0, 12.26], [-5.7, 1.63, 13.7], [-5.69, -0.0, 15.16], [-5.66, 1.66, 16.42], [-7.11, 2.47, 6.56], [-7.1, 4.11, 7.99], [-7.1, 2.47, 9.37], [-7.11, 4.11, 10.82], [-7.11, 2.46, 12.26], [-7.12, 4.09, 13.7], [-7.1, 2.45, 15.18], [-7.11, 4.1, 16.42], [-8.53, 4.93, 6.56], [-7.1, -0.82, 7.99], [-8.53, 4.93, 9.37], [-7.11, -0.82, 10.82], [-8.53, 4.92, 12.26], [-7.1, -0.83, 13.68], [-8.53, 4.93, 15.15], [-7.13, -0.8, 16.35], [-2.84, 0.01, 6.56], [-2.84, 1.65, 7.99], [-2.84, 0.0, 9.37], [-2.84, 1.64, 10.82], [-2.85, 0.0, 12.24], [-2.85, 1.64, 13.67], [-2.83, -0.01, 15.11], [-2.82, 1.65, 16.33], [-4.26, 2.47, 6.56], [-4.26, 4.11, 7.99], [-4.26, 2.47, 9.37], [-4.26, 4.11, 10.82], [-4.28, 2.46, 12.24], [-4.27, 4.11, 13.65], [-4.26, 2.45, 15.1], [-4.22, 4.12, 16.28], [-5.68, 4.93, 6.56], [-4.26, -0.82, 7.99], [-5.68, 4.93, 9.37], [-4.26, -0.82, 10.82], [-5.7, 4.93, 12.24], [-4.28, -0.82, 13.69], [-5.7, 4.92, 15.09], [-4.25, -0.89, 16.38], [-9.95, -2.46, 6.56], [-9.95, -0.82, 7.99], [-9.95, -2.46, 9.37], [-9.95, -0.82, 10.82], [-11.38, 4.92, 12.24], [-9.96, -0.82, 13.65], [-0.02, 0.0, 15.11], [-9.99, -0.8, 16.28], [-1.42, 2.47, 6.56], [-1.41, 4.11, 7.99], [-1.41, 2.47, 9.37], [-1.42, 4.11, 10.82], [-1.42, 2.47, 12.24], [-1.42, 4.11, 13.68], [-1.44, 2.48, 15.1], [-1.42, 4.11, 16.36], [-2.84, 4.93, 6.56], [-2.84, 6.57, 7.99], [-2.84, 4.93, 9.37], [-2.84, 6.57, 10.82], [-2.84, 4.93, 12.24], [-2.84, 6.57, 13.67], [-2.82, 4.94, 15.11], [-2.84, 6.57, 16.36], [-8.96, -0.71, 29.28], [-6.83, 1.75, 28.99], [-6.46, -0.11, 26.47], [-9.31, 1.13, 26.77], [-8.96, -0.72, 23.93], [-6.82, 1.75, 23.93], [-6.88, -0.18, 21.73], [-9.29, 1.56, 21.0], [-8.7, -0.77, 18.17], [-6.72, 1.46, 19.48], [-3.99, 0.52, 29.28], [-1.85, 2.98, 28.99], [-1.49, 1.12, 26.47], [-4.33, 2.36, 26.77], [-3.98, 0.51, 23.93], [-1.85, 2.98, 23.93], [-1.3, 1.3, 21.13], [-4.41, 1.96, 21.12], [-4.07, 0.69, 18.15], [-1.83, 3.63, 18.32], [-9.68, 2.98, 29.28], [-7.54, 5.44, 28.99], [-7.18, 3.58, 26.47], [-10.02, 4.83, 26.77], [-9.67, 2.98, 23.93], [-7.54, 5.44, 23.93], [-6.83, 3.74, 21.48], [-9.92, 4.53, 21.05], [-9.05, 3.06, 18.23], [-6.05, -1.49, 19.42], [-4.7, 4.22, 29.28], [-2.56, 6.68, 28.99], [-2.2, 4.81, 26.47], [-5.04, 6.06, 26.77], [-4.69, 4.21, 23.93], [-2.56, 6.67, 23.93], [-2.42, 4.87, 21.06], [-3.78, -0.91, 21.02], [-5.36, 4.15, 18.24], [-2.57, 6.35, 18.37]], "relaxed_positions_A": [[-8.53, 0.01, 6.56], [-8.53, 1.65, 7.99], [-8.53, 0.0, 9.37], [-8.53, 1.64, 10.82], [-8.53, -0.01, 12.23], [-8.52, 1.63, 13.69], [-8.53, -0.02, 15.07], [-8.55, 1.58, 16.39], [-9.95, 2.47, 6.56], [-9.95, 4.11, 7.99], [-9.95, 2.47, 9.37], [-9.95, 4.11, 10.82], [-9.96, 2.46, 12.24], [-9.94, 4.09, 13.68], [-9.96, 2.44, 15.11], [-9.99, 4.12, 16.34], [-5.68, 0.01, 6.56], [-5.68, 1.65, 7.99], [-5.68, 0.0, 9.37], [-5.69, 1.64, 10.82], [-5.69, -0.02, 12.26], [-5.69, 1.61, 13.71], [-5.69, -0.03, 15.16], [-5.65, 1.63, 16.39], [-7.11, 2.47, 6.56], [-7.1, 4.11, 7.99], [-7.1, 2.47, 9.37], [-7.11, 4.11, 10.82], [-7.11, 2.45, 12.26], [-7.11, 4.07, 13.71], [-7.1, 2.42, 15.17], [-7.11, 4.07, 16.42], [-8.53, 4.93, 6.56], [-7.1, -0.82, 7.99], [-8.53, 4.93, 9.37], [-7.11, -0.82, 10.82], [-8.53, 4.91, 12.25], [-7.1, -0.85, 13.69], [-8.52, 4.91, 15.14], [-7.14, -0.84, 16.36], [-2.84, 0.01, 6.56], [-2.84, 1.65, 7.99], [-2.84, 0.0, 9.37], [-2.84, 1.64, 10.82], [-2.85, -0.01, 12.23], [-2.85, 1.62, 13.66], [-2.83, -0.04, 15.1], [-2.82, 1.63, 16.3], [-4.26, 2.47, 6.56], [-4.26, 4.11, 7.99], [-4.26, 2.47, 9.37], [-4.26, 4.11, 10.82], [-4.28, 2.45, 12.23], [-4.27, 4.09, 13.66], [-4.26, 2.43, 15.08], [-4.22, 4.08, 16.28], [-5.68, 4.93, 6.56], [-4.26, -0.82, 7.99], [-5.68, 4.93, 9.37], [-4.26, -0.82, 10.82], [-5.7, 4.92, 12.24], [-4.28, -0.85, 13.7], [-5.69, 4.9, 15.1], [-4.24, -0.89, 16.39], [-9.95, -2.46, 6.56], [-9.95, -0.82, 7.99], [-9.95, -2.46, 9.37], [-9.95, -0.82, 10.82], [-11.37, 4.91, 12.24], [-9.95, -0.84, 13.66], [-0.01, -0.02, 15.1], [-9.98, -0.84, 16.29], [-1.42, 2.47, 6.56], [-1.41, 4.11, 7.99], [-1.41, 2.47, 9.37], [-1.42, 4.11, 10.82], [-1.43, 2.45, 12.23], [-1.41, 4.09, 13.68], [-1.42, 2.45, 15.09], [-1.42, 4.07, 16.34], [-2.84, 4.93, 6.56], [-2.84, 6.57, 7.99], [-2.84, 4.93, 9.37], [-2.84, 6.57, 10.82], [-2.84, 4.92, 12.24], [-2.84, 6.55, 13.68], [-2.83, 4.91, 15.1], [-2.83, 6.55, 16.35], [-9.07, -0.66, 29.32], [-6.94, 1.8, 29.04], [-6.58, -0.06, 26.52], [-9.42, 1.19, 26.82], [-9.07, -0.66, 23.98], [-6.93, 1.8, 23.98], [-7.09, -0.15, 21.73], [-9.43, 1.69, 20.97], [-8.75, -0.6, 18.23], [-6.63, 1.53, 19.48], [-4.1, 0.57, 29.32], [-1.96, 3.03, 29.04], [-1.6, 1.17, 26.52], [-4.44, 2.42, 26.82], [-4.09, 0.57, 23.98], [-1.96, 3.03, 23.98], [-1.38, 1.4, 21.09], [-4.49, 2.0, 21.15], [-4.04, 0.78, 18.12], [-1.82, 3.77, 18.34], [-9.79, 3.04, 29.32], [-7.65, 5.5, 29.04], [-7.29, 3.64, 26.52], [-10.13, 4.88, 26.82], [-9.78, 3.03, 23.98], [-7.65, 5.49, 23.98], [-6.96, 3.83, 21.48], [-10.06, 4.5, 21.03], [-8.94, 3.19, 18.19], [-6.02, -1.31, 19.37], [-4.81, 4.27, 29.32], [-2.67, 6.73, 29.04], [-2.31, 4.87, 26.52], [-5.15, 6.11, 26.82], [-4.8, 4.26, 23.98], [-2.67, 6.73, 23.98], [-2.54, 4.94, 21.06], [-3.88, -0.76, 21.0], [-5.27, 4.28, 18.29], [-2.54, 6.43, 18.39]], "largest_force_eV_per_A": 0.046}, "notes_on_the_results": {"warnings": ["In the joined cell, through much of the slab of LaZn, some distances between neighbours have changed by about 0.5 Å beyond any strain, so it may no longer have the structure that is named."]}, "run_times": ["structure search with the learned potential PET-MAD and D3 (128 atoms): 208 s on 16 vCPUs (AMD EPYC).", "r²SCAN+rVV10 relaxation of a slab in our DFT code, 4 runs (88 to 128 atoms): 71 to 492 s each on 16 vCPUs (Intel Xeon).", "r²SCAN+rVV10 single point of a slab in our DFT code, 4 runs (88 to 128 atoms): 25 to 540 s each on 16 vCPUs (Intel Xeon).", "r²SCAN+rVV10 relaxation of a slab in our DFT code (40 atoms): 275 s on 16 vCPUs (Intel Xeon).", "r²SCAN+rVV10 single point of a slab in our DFT code (40 atoms): 186 s on 16 vCPUs (Intel Xeon)."]}